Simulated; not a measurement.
{"formula": "C30H18CuN2O8Re2S10", "space_group": "P-1", "property": "magnetic ground state among collinear orders", "method": {"name": "r²SCAN+rVV10", "program": "dft", "known_error": "On insulators without a U in our tests, it told rightly whether a magnet has a net moment or is an antiferromagnet in 124 of 135, missed measured ordered moments by 0.4 μB on average, and gave an order to 9 of 22 that really have none. Its competing phases and elements may have used any of our builds. Put on one zero, their energies agreed within 0.13 meV per atom in nine of ten, but about one magnetic run in fifty ended in another state."}, "notes": ["The moments are spins alone, and a site's is that within a sphere whose radius is about 0.4 of its atom's shortest bond.", "A label such as S2 counts that element's sites, in the structure's order.", "The values with spin–orbit coupling rest on a further run, with no atom moved and the spins started along c. All the others leave it out.", "This is the lowest state found from two collinear starts."], "caution": "Some of these results are doubtful; see the notes after them.", "values": {"magnetic_order": "ferromagnetic", "kind_of_order_is_decided_in_this_method": false, "net_moment_μB_per_formula_unit": 0.99, "magnetisation_T": 0.013, "site_moments_μB": {"S2": 0.03}, "with_spin_orbit": {"net_spin_moment_μB_per_formula_unit": 0.99}, "without_it_on_the_same_k_points": {"net_spin_moment_μB_per_formula_unit": 0.99}}, "structure": {"cell": {"a": 8.698, "b": 10.18, "c": 10.698, "alpha": 74.75, "beta": 86.7, "gamma": 73.02}, "sites": [["N", "2i", 0.1696, -0.003, 0.8851], ["H", "2i", 0.1044, 0.8378, 0.2574], ["H", "2i", 0.1139, 0.7732, 0.4987], ["H", "2i", 0.1252, 0.1395, 0.3787], ["H", "2i", 0.1565, 0.3507, 0.8208], ["H", "2i", 0.2889, 0.8947, 0.1204], ["H", "2i", 0.3528, 0.5669, 0.0684], ["H", "2i", 0.3827, -0.004, 0.4916], ["H", "2i", 0.3385, 0.5465, 0.877], ["H", "2i", 0.3752, 0.2201, 0.9877], ["Cu", "1a", 0, 0, 0], ["Re", "2i", 0.0348, 0.2961, 0.0937], ["C", "2i", 0.0006, 0.1257, 0.6876], ["C", "2i", 0.0036, 0.8386, 0.4463], ["C", "2i", 0.133, 0.1141, 0.4834], ["C", "2i", 0.1454, 0.0431, 0.7523], ["C", "2i", 0.25, 0.331, 0.751], ["C", "2i", 0.2781, 0.0338, 0.5464], ["C", "2i", 0.2841, 0.0009, 0.6812], ["C", "2i", 0.3224, 0.9262, 0.918], ["C", "2i", 0.3795, 0.8711, 0.049], ["C", "2i", 0.3899, 0.3464, 0.5337], ["C", "2i", 0.4068, 0.5031, 0.1612], ["C", "2i", 0.4067, 0.2592, 0.7845], ["C", "2i", 0.4233, 0.3856, 0.4047], ["C", "2i", 0.4358, 0.5552, 0.8107], ["C", "2i", 0.4655, 0.2004, 0.9149], ["O", "2i", 0.0726, 0.6466, 0.7799], ["O", "2i", 0.0912, 0.7088, 0.024], ["O", "2i", 0.1543, 0.1239, 0.1539], ["O", "2i", 0.1604, 0.3998, 0.0255], ["S", "2i", 0.1985, 0.4037, 0.5919], ["S", "2i", 0.2748, 0.4821, 0.2864], ["S", "2i", 0.3814, 0.6468, 0.6519], ["S", "2i", 0.4464, 0.9076, 0.7861], ["S", "2i", 0.4628, 0.7518, 0.3468]], "relaxed_in": "r²SCAN+rVV10", "starting_structure": "a measured one from the Crystallography Open Database"}, "ground_state": {"method": "r²SCAN+rVV10", "program": "dft", "energy_above_hull_meV_per_atom": 305}, "notes_on_the_results": {"notes": ["Its volume ends 5% smaller than in the measured structure from which it began. The calculation leaves out thermal and zero-point expansion.", "The magnetic order is undecided, since no order with opposed spins was tried. The values are for parallel spins. DFT often gives a metal weak moments that the real one lacks, so this one's may not be real.", "The ground state's band edges weren't searched for again with spin–orbit coupling, so its gap with that may be too wide.", "In r²SCAN+rVV10, a gap as narrow as this crystal's is often half the real one, or less."]}}